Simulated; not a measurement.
{"formula": "K3UTe4", "space_group": "P2/c", "property": "magnetic ordering temperature, exchange couplings and magnons", "method": {"name": "r²SCAN linear response, with a classical Monte Carlo", "program": "The DFT code and UppASD 6.0.2", "known_error": "Our tests had too few crystals with such spins to give its error."}, "notes": ["The spins are turned slightly, with all the electrons free to relax, and the energy is mapped on E = −Σ J e·e over pairs of unit vectors, so a positive J favours parallel spins.", "The response is on a k-mesh of 24 points, with 332 empty bands and a smearing of 0.05 eV.", "The Curie–Weiss temperature is much rougher than an ordering temperature, and can have the wrong sign where couplings compete.", "With the same couplings, quantum spins S would have mean-field and Curie–Weiss temperatures (S + 1)/S times as large as these classical ones.", "The remaining notes are on the crystal's structure and ground state.", "A partly filled 5f shell has several states in r²SCAN, and a calculation can end in one that is up to 0.1 eV per atom above the lowest, with another gap and another ranking of the magnetic orders.", "The ground state's moments on uranium are the spins alone, without the orbital moments that spin–orbit coupling brings. The real moments on uranium, and their order, may be quite different, or they may vanish.", "With moments on an open 5f shell, the gap in r²SCAN+rVV10 was typically one to two thirds of HSE06's in our tests, both without spin–orbit coupling, which may narrow them.", "r²SCAN+rVV10 can choose the wrong magnetic order, or give one to a crystal that really has none."], "caution": "Some of these results are doubtful; see the notes after them.", "structure": {"cell": {"a": 8.537, "b": 9.658, "c": 7.936, "beta": 109.75}, "sites": [["K", "2e", 0, 0.1099, 0.25], ["K", "2e", 0, 0.6171, 0.25], ["K", "2f", 0.5, 0.8851, 0.25], ["U", "2f", 0.5, 0.3752, 0.25], ["Te", "4g", 0.2731, 0.1642, 0.033], ["Te", "4g", 0.2985, 0.3958, 0.5002]], "relaxed_in": "r²SCAN+rVV10", "starting_structure": "a calculated one from the Alexandria database"}, "values": {"neel_temperature_K": null}, "ground_state": {"method": "r²SCAN+rVV10", "program": "dft", "energy_above_hull_meV_per_atom": 28, "magnetic_order": "antiferromagnetic"}, "notes_on_the_results": {"notes": ["Because of the f moments of U, none of the figures below is given as a value.", "In this calculation it is an insulator. Its spins are U 1.09 μB, with what they induce around them. Spin–orbit coupling is left out, and the functional describes the f moments of U badly, so what follows may be far from the truth.", "The chief couplings in meV, each with the first atom's number of such neighbours and how their spins lie: U–U −13.5 (2 at 4.64 Å, opposed), −0.8 (2 at 7.94 Å, parallel), −0.33 (2 at 8.26 Å, parallel), −0.6 (2 at 9.49 Å, opposed).", "All of one atom's couplings add up to: U +26.2 meV. In such a sum each counts as positive where it favours this order. The model fades them out between 7 and 14 Å, and each sum is of the faded ones, though the chief couplings are given whole. In the model, parallel spins lie 29 meV per spin above this order, with the structure held.", "Cooled in UppASD, the model ends in another collinear order, 0.16 meV per spin below this order. That gain is only 1.2% of the cooled state's energy. In that state the U–U pairs at 8.26 Å that are parallel in this order have a mean cosine of −1.00, and the U–U pairs at 9.66 Å that are opposed in this order have a mean cosine of +1.00. It differs only in how its layers are stacked, so it counts as the same.", "In a classical Monte Carlo (UppASD) it orders at 23 K, against 103 K in mean field. In one direction its order has next to no stiffness, since its layers or chains are hardly coupled or since couplings cancel, and a lone layer or chain of such spins never quite orders. So the Monte Carlo's figure is only an estimate: the temperature at which the order spreads across the finite sample that was simulated, or across one of its layers. Whether and where the real crystal orders would depend on its anisotropy and on quantum fluctuations, which are left out. The Curie–Weiss temperature is −122 K for these classical spins.", "Since this order isn't stable in the model, it has no magnons."]}, "run_times": {"this_property": ["r²SCAN single point (32 atoms, 18 k-points, spin-polarised, light settings): 16 s on 16 vCPUs (Intel Xeon).", "r²SCAN single point with exchange couplings (32 atoms, 24 k-points, spin-polarised): 19 min on 32 vCPUs (Intel Xeon).", "UppASD, classical Heisenberg Monte Carlo temperature scan with the model's ground state (4 spins and 84 couplings per cell, supercells of some thousands of spins): 29 s on 16 vCPUs (Intel Xeon).", "Together these used 10 vCPU-hours."]}}